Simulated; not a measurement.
{"formula": "ZnSb2O6", "space_group": "P4_2/mnm", "property": "spin–orbit splittings at the band edges", "method": {"name": "r²SCAN with spin–orbit coupling", "program": "dft", "known_error": "In our tests on 11 semiconductors with no atom heavier than tellurium, r²SCAN's split-off energies were typically 5% under the measured ones (in Carrier and Wei, arXiv:cond-mat/0403409), while its gaps are usually too narrow, and its spin splittings have had only one test against measurement (Sakano et al., arXiv:1205.3005)."}, "notes": ["The bands, and so the gap, were made self-consistent with spin–orbit coupling, with no atom moved.", "The crystal has an inversion, which with time reversal keeps every level twofold, so no band's spins are split.", "Coordinates of k are in the reciprocal axes of the conventional cell.", "The remaining notes are on the crystal's structure and ground state.", "The gap of an oxide of Zn, Cd, In or tetravalent Sn in r²SCAN is often half the real one."], "values": {"r²SCAN_gap_without_the_coupling_eV": 1.65, "r²SCAN_gap_with_the_coupling_eV": 1.66, "valence_top_at": "near k = (0.44, 0, 0)", "conduction_bottom_at": "Γ", "valence_spin_splitting_meV": 0, "valence_spin_splitting_coefficient_α_eV_Å": 0, "conduction_spin_splitting_meV": 0, "conduction_spin_splitting_coefficient_α_eV_Å": 0}, "measured": ["Measured: band gap 3.31 eV (single crystal, 295 K, UV-vis absorption edge).", "Measured: band gap 3.38 eV (tri-rutile, single crystal, optical absorption).", "Measured: optical gap 3.38 eV (the weak onset of a forbidden direct transition, at an unstated temperature, from a Tauc plot, on a single crystal)."], "structure": {"cell": {"a": 4.682, "c": 9.294}, "sites": [["Zn", "2a", 0, 0, 0], ["Sb", "4e", 0, 0, 0.3322], ["O", "4f", 0.3111, 0.3111, 0], ["O", "8j", 0.3007, 0.3007, 0.3267]], "relaxed_in": "r²SCAN", "starting_structure": "a measured one from the Crystallography Open Database"}, "ground_state": {"method": "r²SCAN", "program": "dft", "energy_above_hull_meV_per_atom": 0, "magnetic_order": "none"}, "notes_on_the_results": {"notes": ["Without the coupling, neither edge is a threefold level that lies clear of the other bands, so no split-off energy is given."]}, "run_times": {"this_property": ["r²SCAN+SOC single point with band energies (18 atoms, 75 k-points, with a search for the band edges): 92 s on 16 vCPUs (AMD EPYC)."]}}